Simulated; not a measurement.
{"formula": "C14H6Ag2N2O10U", "space_group": "P-1", "property": "orbital make-up of the electronic states", "method": {"name": "r²SCAN+rVV10, with Löwdin's projections of the states", "program": "our DFT code", "known_error": "In our tests on 61 crystals, our DFT code and VASP agreed within 0.05 eV on a centre and 1 point on a share nine times in ten, but another choice of orbitals often changes a share by 10 to 60% of itself, and typically moves a centre by 0.1 eV, or by 0.3 for an early metal's d and 0.7 for a metal's p."}, "notes": ["Our DFT code projects the states on free atoms' orbitals, made orthogonal by Löwdin's method, and our own script averages over energy, so counts and shares are approximate.", "A shell's centre is the mean energy of the middle 80% of its filled states, over all its element's atoms, and its marks are the means around their 10% and 90% points. Its count includes its share of the bonds, so a formally empty shell has one too.", "Energies are from the valence-band top, and states are counted down to −12 eV. A shell may have gaps between its marks, so its centre is a mean and needn't be a level. Weight in a distant band can pull a mark far out, and the centre too.", "In reality the 5f states of U are much changed by spin–orbit coupling and by correlation, which are left out, so their figures are only a rough guide.", "The shares of the highest filled and the lowest empty state are means over any states that are degenerate with them. Those within 0.3 eV can differ, since a flatter band nearby can outweigh that state.", "The rest of the states lies in shells that aren't named, such as most elements' outer s, or in no orbital, as between the atoms. Most metals' empty p shells aren't projected on, so their neighbours' counts and shares take in part of that weight.", "The d shell of U is wide enough to take in part of the neighbours' states, so its weight in the filled states can be too high.", "The remaining notes are on the crystal's structure and ground state.", "r²SCAN+rVV10 puts Cu's and Ag's filled d levels too high, so such a compound's gap is typically 0.6 to 1.1 eV too narrow, and can close.", "With spin–orbit coupling a gap in r²SCAN+rVV10 is usually too narrow, so it needn't be nearer the real one than the gap without."], "caution": "Some of these results are doubtful; see the notes after them.", "structure": {"cell": {"a": 8.402, "b": 9.216, "c": 11.75, "alpha": 72.8, "beta": 69.38, "gamma": 67.28}, "sites": [["Ag", "2i", 0.014, 0.3681, 0.2163], ["Ag", "2i", 0.1165, 0.1046, 0.4147], ["U", "2i", 0.3769, 0.2286, 0.6783], ["C", "2i", 0.0378, 0.2907, 0.943], ["C", "2i", 0.0871, 0.0336, 0.1001], ["C", "2i", 0.1444, 0.5619, 0.5079], ["C", "2i", 0.1425, 0.1219, 0.9841], ["C", "2i", 0.2031, 0.8853, 0.1364], ["C", "2i", 0.2618, 0.5035, 0.2899], ["C", "2i", 0.2751, 0.4696, 0.41], ["C", "2i", 0.2872, 0.8152, 0.5908], ["C", "2i", 0.3695, 0.8301, 0.0546], ["C", "2i", 0.4101, 0.1199, 0.152], ["C", "2i", 0.4097, 0.4333, 0.2007], ["C", "2i", 0.4116, 0.9249, 0.9393], ["C", "2i", 0.4351, 0.6676, 0.7657], ["C", "2i", 0.44, 0.7047, 0.6414], ["O", "2i", 0.0265, 0.6868, 0.4794], ["O", "2i", 0.093, 0.6339, 0.9844], ["O", "2i", 0.1019, 0.3466, 0.8286], ["O", "2i", 0.1324, 0.8517, 0.6602], ["O", "2i", 0.1736, 0.5056, 0.6144], ["O", "2i", 0.2734, 0.1203, 0.641], ["O", "2i", 0.2894, 0.2372, 0.1175], ["O", "2i", 0.329, 0.8635, 0.4739], ["O", "2i", 0.397, 0.0307, 0.2587], ["O", "2i", 0.4835, 0.3313, 0.7183], ["N", "2i", 0.2996, 0.0675, 0.9036], ["N", "2i", 0.4168, 0.3602, 0.445], ["H", "2i", 0.0409, 0.916, 0.8377], ["H", "2i", 0.1392, 0.5863, 0.2681], ["H", "2i", 0.166, 0.8178, 0.2289], ["H", "2i", 0.3122, 0.7152, 0.8336], ["H", "2i", 0.4035, 0.4594, 0.1059], ["H", "2i", 0.4692, 0.7189, 0.0795]], "relaxed_in": "r²SCAN+rVV10", "starting_structure": "a measured one from the Crystallography Open Database"}, "values": {"filled_shells": {"Ag 4d": {"electrons_per_atom": 9.9, "centre_eV": -1.2, "lower_mark_eV": -2.7, "upper_mark_eV": -0.2}, "U 6d": {"electrons_per_atom": 1.8, "centre_eV": -4.07, "lower_mark_eV": -7.2, "upper_mark_eV": -2.3}, "U 5f": {"electrons_per_atom": 2.6, "centre_eV": -2.43, "lower_mark_eV": -3.7, "upper_mark_eV": -1.3}, "C 2p": {"electrons_per_atom": 2.5, "centre_eV": -5.64, "lower_mark_eV": -10.7, "upper_mark_eV": -1.7}, "O 2p": {"electrons_per_atom": 4.6, "centre_eV": -3.53, "lower_mark_eV": -7.2, "upper_mark_eV": -0.9}, "N 2p": {"electrons_per_atom": 3.5, "centre_eV": -4.59, "lower_mark_eV": -9.5, "upper_mark_eV": -1.9}, "H 1s": {"electrons_per_atom": 0.7, "centre_eV": -6.22, "lower_mark_eV": -10.7, "upper_mark_eV": -3.6}}, "shares_within_0.3_eV_of_the_valence_band_top_percent": {"Ag 4d": 61, "O 2p": 30, "C 2p": 4, "U 5f": 1, "the rest": 4}, "shares_within_0.3_eV_of_the_conduction_band_bottom_percent": {"U 5f": 96, "C 2p": 1, "O 2p": 1, "the rest": 1}, "shares_of_the_highest_filled_state_percent": {"Ag 4d": 62, "O 2p": 28, "C 2p": 4, "U 5f": 1, "the rest": 5}, "shares_of_the_lowest_empty_state_percent": {"U 5f": 96, "C 2p": 3, "O 2p": 1}}, "ground_state": {"method": "r²SCAN+rVV10", "program": "our DFT code", "energy_above_hull_meV_per_atom": 204, "magnetic_order": "none"}, "notes_on_the_results": {"notes": ["What a shell has below the lowest energy that is counted, as in the 2s bands of N, O and F, is left out, so its count can be short. That limit may run through a band here, so the marks and centres of C 2p and H 1s may depend on it.", "The remaining notes are on the crystal's structure and ground state.", "The ground state's band edges weren't searched for again with spin–orbit coupling, so its gap with that may be too wide."]}, "run_times": {"this_property": ["Our DFT code, r²SCAN+rVV10 single point with density of states (70 atoms, 36 k-points, 280-point k-mesh for the density of states): 8.0 min on 16 vCPUs (AMD EPYC)."]}}